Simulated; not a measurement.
{"material": "Al₀.₅Ga₀.₅N/Al₀.₀₆₂₅Ga₀.₉₃₇₅N on GaN(0001)", "family": "junctions of wurtzite nitrides and oxides", "design": {"substrate": "GaN", "face": "0001", "first": "Al0.5Ga0.5N", "second": "Al0.0625Ga0.9375N"}, "junction": "Al₀.₅Ga₀.₅N/Al₀.₀₆₂₅Ga₀.₉₃₇₅N on GaN(0001)", "substrate": "GaN", "face": "0001", "method": "VASP. Each layer is strained to the substrate's lattice and relaxed in r²SCAN+rVV10. Its band edges are HSE06's, plus the shift that spin–orbit coupling gives the valence edge in r²SCAN. A superlattice of the two, relaxed in r²SCAN, lines them up. An alloy's conduction edge is the centre of its lowest unfolded valley.", "check_against_measurements": {"summary": "Against ten measured wurtzite junctions, all with GaN or ZnO as one side, changes in the barrier for holes were worse than predicting none. That comes from ScAlN on GaN, which missed a second-hand value (Jin et al., 2020, as quoted by Lonergan et al., 2026) by 0.79 eV. Our DFT code gives the same barrier within 0.01, and the cause is unchecked. Scandium was left out of these rules after that was seen. The other nine missed by 0.07 on average, where their measured barriers average only 0.11 and none is over 0.25, so they miss the bar too. Of four barriers for electrons, two came out at about half the measured value, and one at over twice it. Larger barriers are unchecked, and the gaps weren't scored.", "properties": {"barrier for electrons": {"bar": "missed, with only four measured junctions against the six needed, which were 0.18 eV off on barriers that average 0.33", "least_change_taken_as_resolved": "0.35 eV"}, "barrier for holes": {"bar": "missed, with an error in a change of 0.25 eV, or 0.09 without one junction with scandium, where predicting no change has 0.17 and the bar is half of that", "least_change_taken_as_resolved": "0.35 eV"}}, "failed": {"barrier for holes, counting one junction with scandium, which was then left out of the family": "an error in a change of 0.25 eV, against a bar of 0.09 and 0.17 for predicting no change"}}, "limits": "The atoms are at rest and the interfaces abrupt. Each layer is taken as coherent and uniform, whether or not it could be grown so. This method's gaps are mostly too small, by up to about 0.3 eV in cubic III–V compounds, 0.5 in cubic II–VI ones and 0.9 in ZnO, so it can close a narrow gap that is really open. On this polar face the layers' polarisation gives them fields. The barriers are the steps at the interfaces, without those. An alloy's small cell can split its top valence bands without any strain, which lifts its valence edge. The small cell also mixes the valleys, so the conduction edge can lie 0.3 eV above the cell's lowest level, and is then uncertain by about 0.1. The line-up is the mean over two cuts of the alloy's cell, of which the first is shown.", "definition": "A barrier is the step in energy that a carrier meets in passing from the first layer into the second, as the mean of the superlattice's two interfaces. For electrons it is the second layer's conduction edge less the first's, and for holes the first layer's valence edge less the second's.", "barriers_eV": {"HSE06": {"electrons": -0.493, "holes": -0.279}, "HSE06 with spin–orbit coupling": {"electrons": -0.493, "holes": -0.282}}, "alignment_as_calculated": "of type I, with both carriers in the second layer, though its smaller barrier is near enough to zero for the method's error to change the type", "fields_along_0001_in_the_superlattices_layers_MV_per_cm": [1.9, -2.2], "first_layer": {"material": "Al0.5Ga0.5N", "cell": "one special quasirandom structure of 32 atoms", "unstrained_a_by_Vegards_law_A": 3.142, "mean_strain_in_plane_percent": 1.27, "strain_along_growth_axis_percent": -0.5, "mean_tensile_stress_in_plane_GPa": 6.0, "mean_bond_lengths_A": {"Al–N": 1.906, "Ga–N": 1.957}, "band_gap_eV": {"HSE06": 4.12, "HSE06 with spin–orbit coupling": 4.121}, "HSE06_valleys_above_conduction_edge_eV": {"Γ": [0.0], "U": [1.61, 1.62, 1.62], "K": [2.23], "M": [2.25, 2.27, 2.3]}, "r2SCAN_splitting_of_top_two_valence_bands_by_strain_and_the_cells_low_symmetry_eV": 0.084, "structure_before_relaxing": {"cell_A": [[6.364, 0.0, 0.0], [-3.182, 5.511, 0.0], [0.0, 0.0, 10.075]], "symbols": ["Al", "N", "Al", "N", "Ga", "N", "Ga", "N", "Al", "N", "Al", "N", "Ga", "N", "Ga", "N", "Al", "N", "Ga", "N", "Al", "N", "Ga", "N", "Ga", "N", "Al", "N", "Ga", "N", "Al", "N"], "positions_A": [[0.0, 1.837, 1.259], [0.0, 1.837, 3.149], [1.591, 0.919, 3.778], [1.591, 0.919, 0.63], [0.0, 1.837, 6.297], [0.0, 1.837, 8.186], [1.591, 0.919, 8.816], [1.591, 0.919, 5.667], [-1.591, 4.593, 1.259], [-1.591, 4.593, 3.149], [0.0, 3.674, 3.778], [0.0, 3.674, 0.63], [-1.591, 4.593, 6.297], [-1.591, 4.593, 8.186], [0.0, 3.674, 8.816], [0.0, 3.674, 5.667], [3.182, 1.837, 1.259], [3.182, 1.837, 3.149], [4.773, 0.919, 3.778], [4.773, 0.919, 0.63], [3.182, 1.837, 6.297], [3.182, 1.837, 8.186], [4.773, 0.919, 8.816], [4.773, 0.919, 5.667], [1.591, 4.593, 1.259], [1.591, 4.593, 3.149], [3.182, 3.674, 3.778], [3.182, 3.674, 0.63], [1.591, 4.593, 6.297], [1.591, 4.593, 8.186], [3.182, 3.674, 8.816], [3.182, 3.674, 5.667]]}, "structure_after_relaxing": {"cell_A": [[6.364, 0.0, 0.0], [-3.182, 5.511, 0.0], [0.0, 0.0, 10.101]], "symbols": ["Al", "N", "Al", "N", "Ga", "N", "Ga", "N", "Al", "N", "Al", "N", "Ga", "N", "Ga", "N", "Al", "N", "Ga", "N", "Al", "N", "Ga", "N", "Ga", "N", "Al", "N", "Ga", "N", "Al", "N"], "positions_A": [[0.003, 1.836, 1.266], [0.034, 1.854, 3.161], [1.595, 0.919, 3.743], [1.593, 0.917, 0.713], [0.009, 1.838, 6.275], [0.005, 1.837, 8.224], [1.597, 0.92, 8.846], [1.63, 0.937, 5.647], [-1.597, 4.591, 1.264], [-1.597, 4.592, 3.171], [-0.006, 3.673, 3.743], [-0.037, 3.654, 0.701], [-1.593, 4.594, 6.276], [-1.627, 4.577, 8.237], [-0.005, 3.676, 8.846], [-0.002, 3.676, 5.636], [3.18, 1.844, 1.257], [3.146, 1.862, 3.148], [4.768, 0.926, 3.761], [4.771, 0.96, 0.695], [3.174, 1.842, 6.285], [3.175, 1.879, 8.19], [4.765, 0.925, 8.831], [4.736, 0.938, 5.715], [1.6, 4.587, 1.256], [1.596, 4.553, 3.208], [3.188, 3.669, 3.759], [3.223, 3.651, 0.635], [1.595, 4.584, 6.285], [1.625, 4.571, 8.251], [3.185, 3.668, 8.833], [3.185, 3.631, 5.653]]}}, "second_layer": {"material": "Al0.0625Ga0.9375N", "cell": "one special quasirandom structure of 32 atoms", "unstrained_a_by_Vegards_law_A": 3.177, "mean_strain_in_plane_percent": 0.16, "strain_along_growth_axis_percent": -0.05, "mean_tensile_stress_in_plane_GPa": 0.8, "mean_bond_lengths_A": {"Al–N": 1.897, "Ga–N": 1.948}, "band_gap_eV": {"HSE06": 3.349, "HSE06 with spin–orbit coupling": 3.346}, "HSE06_valleys_above_conduction_edge_eV": {"Γ": [0.0], "U": [2.1, 2.1, 2.1], "K": [2.98], "M": [3.01, 3.01, 3.01]}, "r2SCAN_splitting_of_top_two_valence_bands_by_strain_and_the_cells_low_symmetry_eV": 0.004, "structure_before_relaxing": {"cell_A": [[6.364, 0.0, 0.0], [-3.182, 5.511, 0.0], [0.0, 0.0, 10.326]], "symbols": ["Al", "N", "Ga", "N", "Ga", "N", "Ga", "N", "Ga", "N", "Ga", "N", "Ga", "N", "Ga", "N", "Ga", "N", "Ga", "N", "Ga", "N", "Ga", "N", "Ga", "N", "Ga", "N", "Ga", "N", "Ga", "N"], "positions_A": [[0.0, 1.837, 1.291], [0.0, 1.837, 3.227], [1.591, 0.919, 3.872], [1.591, 0.919, 0.645], [0.0, 1.837, 6.454], [0.0, 1.837, 8.39], [1.591, 0.919, 9.035], [1.591, 0.919, 5.809], [-1.591, 4.593, 1.291], [-1.591, 4.593, 3.227], [0.0, 3.674, 3.872], [0.0, 3.674, 0.645], [-1.591, 4.593, 6.454], [-1.591, 4.593, 8.39], [0.0, 3.674, 9.035], [0.0, 3.674, 5.809], [3.182, 1.837, 1.291], [3.182, 1.837, 3.227], [4.773, 0.919, 3.872], [4.773, 0.919, 0.645], [3.182, 1.837, 6.454], [3.182, 1.837, 8.39], [4.773, 0.919, 9.035], [4.773, 0.919, 5.809], [1.591, 4.593, 1.291], [1.591, 4.593, 3.227], [3.182, 3.674, 3.872], [3.182, 3.674, 0.645], [1.591, 4.593, 6.454], [1.591, 4.593, 8.39], [3.182, 3.674, 9.035], [3.182, 3.674, 5.809]]}, "structure_after_relaxing": {"cell_A": [[6.364, 0.0, 0.0], [-3.182, 5.511, 0.0], [0.0, 0.0, 10.33]], "symbols": ["Al", "N", "Ga", "N", "Ga", "N", "Ga", "N", "Ga", "N", "Ga", "N", "Ga", "N", "Ga", "N", "Ga", "N", "Ga", "N", "Ga", "N", "Ga", "N", "Ga", "N", "Ga", "N", "Ga", "N", "Ga", "N"], "positions_A": [[-0.0, 1.837, 1.282], [-0.0, 1.837, 3.179], [1.585, 0.922, 3.859], [1.556, 0.939, 0.671], [0.0, 1.837, 6.452], [-0.0, 1.837, 8.399], [1.588, 0.92, 9.043], [1.589, 0.92, 5.811], [-1.59, 4.594, 1.284], [-1.591, 4.593, 3.234], [-0.0, 3.667, 3.859], [0.0, 3.634, 0.671], [-1.589, 4.594, 6.45], [-1.588, 4.594, 8.404], [-0.0, 3.671, 9.043], [-0.0, 3.672, 5.811], [3.182, 1.836, 1.284], [3.182, 1.837, 3.234], [4.779, 0.922, 3.859], [4.808, 0.939, 0.671], [3.182, 1.835, 6.45], [3.182, 1.834, 8.404], [4.776, 0.92, 9.043], [4.775, 0.92, 5.811], [1.59, 4.594, 1.284], [1.591, 4.593, 3.234], [3.182, 3.674, 3.868], [3.182, 3.674, 0.65], [1.589, 4.594, 6.45], [1.588, 4.594, 8.404], [3.182, 3.674, 9.033], [3.182, 3.674, 5.82]]}}, "superlattice_before_relaxing": {"cell_A": [[6.364, 0.0, 0.0], [-3.182, 5.511, 0.0], [0.0, 0.0, 30.647]], "symbols": ["Al", "N", "Al", "N", "Ga", "N", "Ga", "N", "Al", "N", "Al", "N", "Ga", "N", "Ga", "N", "Al", "N", "Ga", "N", "Al", "N", "Ga", "N", "Ga", "N", "Al", "N", "Ga", "N", "Al", "N", "Al", "N", "Al", "N", "Al", "N", "Al", "N", "Al", "N", "Ga", "N", "Ga", "N", "Al", "N", "Al", "N", "Ga", "N", "Ga", "N", "Ga", "N", "Ga", "N", "Ga", "N", "Ga", "N", "Ga", "N", "Ga", "N", "Ga", "N", "Ga", "N", "Ga", "N", "Ga", "N", "Ga", "N", "Ga", "N", "Ga", "N", "Al", "N", "Ga", "N", "Ga", "N", "Ga", "N", "Ga", "N", "Ga", "N", "Ga", "N", "Ga", "N"], "positions_A": [[0.003, 1.836, 1.266], [0.034, 1.854, 3.161], [1.595, 0.919, 3.743], [1.593, 0.917, 0.713], [0.009, 1.838, 6.275], [0.005, 1.837, 8.224], [1.597, 0.92, 8.846], [1.63, 0.937, 5.647], [-1.597, 4.591, 1.264], [-1.597, 4.592, 3.171], [-0.006, 3.673, 3.743], [-0.037, 3.654, 0.701], [-1.593, 4.594, 6.276], [-1.627, 4.577, 8.237], [-0.005, 3.676, 8.846], [-0.002, 3.676, 5.636], [3.18, 1.844, 1.257], [3.146, 1.862, 3.148], [4.768, 0.926, 3.761], [4.771, 0.96, 0.695], [3.174, 1.842, 6.285], [3.175, 1.879, 8.19], [4.765, 0.925, 8.831], [4.736, 0.938, 5.715], [1.6, 4.587, 1.256], [1.596, 4.553, 3.208], [3.188, 3.669, 3.759], [3.223, 3.651, 0.635], [1.595, 4.584, 6.285], [1.625, 4.571, 8.251], [3.185, 3.668, 8.833], [3.185, 3.631, 5.653], [0.003, 1.836, 11.366], [0.034, 1.854, 13.262], [1.595, 0.919, 13.844], [1.593, 0.917, 10.814], [-1.597, 4.591, 11.365], [-1.597, 4.592, 13.272], [-0.006, 3.673, 13.844], [-0.037, 3.654, 10.802], [3.18, 1.844, 11.358], [3.146, 1.862, 13.249], [4.768, 0.926, 13.862], [4.771, 0.96, 10.796], [1.6, 4.587, 11.357], [1.596, 4.553, 13.309], [3.188, 3.669, 13.86], [3.223, 3.651, 10.735], [-0.0, 1.837, 16.433], [-0.0, 1.837, 18.33], [1.585, 0.922, 19.01], [1.556, 0.939, 15.822], [0.0, 1.837, 21.603], [-0.0, 1.837, 23.55], [1.588, 0.92, 24.195], [1.589, 0.92, 20.963], [-1.59, 4.594, 16.436], [-1.591, 4.593, 18.386], [-0.0, 3.667, 19.01], [-0.0, 3.634, 15.822], [-1.589, 4.594, 21.601], [-1.588, 4.594, 23.556], [-0.0, 3.671, 24.195], [-0.0, 3.672, 20.963], [3.182, 1.836, 16.436], [3.182, 1.837, 18.386], [4.779, 0.922, 19.01], [4.808, 0.939, 15.822], [3.182, 1.835, 21.601], [3.182, 1.834, 23.556], [4.776, 0.92, 24.195], [4.775, 0.92, 20.963], [1.59, 4.594, 16.436], [1.591, 4.593, 18.386], [3.182, 3.674, 19.019], [3.182, 3.674, 15.801], [1.589, 4.594, 21.601], [1.588, 4.594, 23.556], [3.182, 3.674, 24.184], [3.182, 3.674, 20.971], [-0.0, 1.837, 26.763], [-0.0, 1.837, 28.66], [1.585, 0.922, 29.341], [1.556, 0.939, 26.152], [-1.59, 4.594, 26.766], [-1.591, 4.593, 28.716], [-0.0, 3.667, 29.341], [-0.0, 3.634, 26.152], [3.182, 1.836, 26.766], [3.182, 1.837, 28.716], [4.779, 0.922, 29.341], [4.808, 0.939, 26.152], [1.59, 4.594, 26.766], [1.591, 4.593, 28.716], [3.182, 3.674, 29.35], [3.182, 3.674, 26.132]]}, "superlattice_after_relaxing": {"cell_A": [[6.364, 0.0, 0.0], [-3.182, 5.511, 0.0], [0.0, 0.0, 30.647]], "symbols": ["Al", "N", "Al", "N", "Ga", "N", "Ga", "N", "Al", "N", "Al", "N", "Ga", "N", "Ga", "N", "Al", "N", "Ga", "N", "Al", "N", "Ga", "N", "Ga", "N", "Al", "N", "Ga", "N", "Al", "N", "Al", "N", "Al", "N", "Al", "N", "Al", "N", "Al", "N", "Ga", "N", "Ga", "N", "Al", "N", "Al", "N", "Ga", "N", "Ga", "N", "Ga", "N", "Ga", "N", "Ga", "N", "Ga", "N", "Ga", "N", "Ga", "N", "Ga", "N", "Ga", "N", "Ga", "N", "Ga", "N", "Ga", "N", "Ga", "N", "Ga", "N", "Al", "N", "Ga", "N", "Ga", "N", "Ga", "N", "Ga", "N", "Ga", "N", "Ga", "N", "Ga", "N"], "positions_A": [[0.004, 1.837, 1.258], [0.035, 1.856, 3.155], [1.596, 0.92, 3.746], [1.588, 0.917, 0.685], [0.01, 1.838, 6.283], [0.005, 1.838, 8.232], [1.598, 0.92, 8.859], [1.631, 0.938, 5.648], [-1.591, 4.595, 1.259], [-1.592, 4.594, 3.165], [-0.006, 3.673, 3.749], [-0.038, 3.651, 0.669], [-1.595, 4.594, 6.282], [-1.628, 4.577, 8.243], [-0.006, 3.677, 8.858], [-0.001, 3.676, 5.639], [3.178, 1.837, 1.246], [3.146, 1.858, 3.138], [4.767, 0.927, 3.764], [4.776, 0.961, 0.673], [3.175, 1.843, 6.29], [3.176, 1.881, 8.195], [4.765, 0.926, 8.847], [4.737, 0.939, 5.717], [1.591, 4.591, 1.254], [1.592, 4.555, 3.204], [3.188, 3.668, 3.752], [3.22, 3.655, 0.669], [1.596, 4.583, 6.294], [1.626, 4.571, 8.26], [3.186, 3.668, 8.848], [3.185, 3.631, 5.648], [0.004, 1.838, 11.382], [0.036, 1.858, 13.271], [1.588, 0.92, 13.871], [1.594, 0.917, 10.826], [-1.596, 4.591, 11.385], [-1.593, 4.593, 13.292], [-0.007, 3.668, 13.879], [-0.038, 3.655, 10.812], [3.179, 1.843, 11.382], [3.145, 1.86, 13.276], [4.775, 0.927, 13.887], [4.771, 0.961, 10.811], [1.597, 4.588, 11.378], [1.591, 4.552, 13.329], [3.188, 3.672, 13.879], [3.222, 3.65, 10.752], [0.006, 1.84, 16.41], [0.004, 1.839, 18.313], [1.584, 0.921, 18.993], [1.554, 0.938, 15.773], [-0.001, 1.837, 21.59], [-0.0, 1.837, 23.547], [1.588, 0.92, 24.19], [1.589, 0.919, 20.954], [-1.591, 4.594, 16.408], [-1.591, 4.593, 18.367], [-0.0, 3.667, 18.99], [-0.004, 3.632, 15.778], [-1.589, 4.593, 21.591], [-1.588, 4.594, 23.555], [0.001, 3.671, 24.192], [-0.0, 3.672, 20.952], [3.173, 1.838, 16.417], [3.179, 1.838, 18.372], [4.78, 0.922, 18.983], [4.806, 0.94, 15.836], [3.183, 1.834, 21.589], [3.183, 1.834, 23.554], [4.776, 0.92, 24.193], [4.776, 0.92, 20.948], [1.588, 4.585, 16.412], [1.591, 4.59, 18.369], [3.182, 3.675, 19.003], [3.184, 3.672, 15.764], [1.589, 4.595, 21.589], [1.588, 4.595, 23.553], [3.182, 3.674, 24.182], [3.183, 3.674, 20.963], [0.001, 1.836, 26.766], [0.002, 1.836, 28.67], [1.584, 0.92, 29.356], [1.556, 0.939, 26.156], [-1.589, 4.595, 26.766], [-1.589, 4.595, 28.722], [-0.004, 3.665, 29.351], [0.001, 3.633, 26.159], [3.181, 1.835, 26.768], [3.181, 1.835, 28.726], [4.781, 0.926, 29.354], [4.809, 0.938, 26.16], [1.59, 4.594, 26.774], [1.591, 4.593, 28.737], [3.187, 3.673, 29.359], [3.181, 3.674, 26.139]]}, "run_times": ["r²SCAN+rVV10 relaxation of a strained layer in VASP, 2 runs (32 atoms): 1,066 to 1,335 s each on 16 vCPUs (Intel Xeon).", "r²SCAN and HSE06 levels of a strained layer in VASP, 2 runs (32 atoms): 1,725 to 3,605 s each on 16 vCPUs (AMD EPYC, Intel Xeon).", "r²SCAN levels of a strained layer, without and with spin–orbit coupling, in VASP, 2 runs (32 atoms): 636 to 864 s each on 16 vCPUs (Intel Xeon).", "r²SCAN relaxation of the superlattice in VASP, 2 runs (96 atoms): 1,299 to 1,390 s each on 60 vCPUs (AMD EPYC)."]}